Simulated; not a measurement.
{"material": "amorphous Sb₃₅Ge₇Se₅₈", "family": "selector and phase-change alloys", "design": {"base": "Se", "second": "Ge", "second_percent": 7, "third": "Sb", "third_percent": 35, "fourth": null, "fourth_percent": 0}, "nominal_atomic_percent": {"Ge": 7.0, "Sb": 35.0, "Se": 58.0}, "method": "One cell of this glass, which learned potentials quenched from the melt and DFT then relaxed. One cell's values scatter about the glass's. The melts were cooled under a load, which was chosen to bring six trial glasses near their measured densities. So fast a quench leaves more disorder than a real glass has, and the composition may really crystallise or unmix. VASP then calculated the cells in r²SCAN+rVV10 at one k-point, without spin. A cell counts as relaxed if no force is over 0.15 eV/Å. A learned potential proposes how the ions follow a strain or a field, and directions in which it slides are pinned. That can leave one cell's modulus a fifth too high. The moduli are Voigt's averages, an upper bound. Neighbours are counted within 0.4 Å of the sum of their covalent radii but not across four-membered rings, and their means are over the atoms. The mean bond length averages each kind of bond's median. The formation energy is from the elements' crystals and molecules, whose runs had their own cutoff and k-meshes, with no correction. The electrons' responses are plain r²SCAN's. The spectrum is of independent electrons on a finer mesh, with the empty bands raised by HSE06's shift. Tauc's line is fitted where α is 100,000 to 400,000 per cm. The index is at 1550 nm, from that spectrum alone. The index leaves out the defects' absorption, below the Tauc gap or under 0.25 eV in r²SCAN. A nearly gapless cell's index can be a fifth from the others'.", "check_against_measurements": {"summary": "Against measurements on chalcogenide films and glasses, this method's mean error, and its root-mean-square error in a change, were: density 3% low and 4% (32 cases, and 1 with no value); Young's modulus 14% low and 20% (32 cases); index 7% high and 11% (18 cases); dielectric constant κ 4% high and 24% (8 cases, and 2 with no value); Tauc gap 22% low and 29% (27 cases). Over amorphous materials of all sorts, they were 1% high and 2% for 50 bond lengths, and 1% high and 13% for 53 coordination numbers. Between like materials the Tauc gap did no better than predicting no change. There were too few cases to judge dielectric constant κ. No formation energy or thermal conductivity was compared.", "properties": {"density": {"bar": "met", "least_change_taken_as_resolved": "10%"}, "Young's modulus": {"bar": "missed, with an error in a change of 20%, against a bar of 13% and 44% for predicting no change", "least_change_taken_as_resolved": "22%"}, "refractive index": {"bar": "missed, with an error in a change of 11%, against a bar of 3.5% and 22% for predicting no change", "least_change_taken_as_resolved": "13%"}, "mean bond length": {"bar": "missed, with an error in a change of 2.7% among films, against a bar of 2% and 22% for predicting no change", "least_change_taken_as_resolved": "4%"}, "mean coordination number": {"bar": "missed, with an error in a change of 13% (15% among films), against a bar of 10% and 69% for predicting no change", "least_change_taken_as_resolved": "17%"}}, "failed": {"Tauc gap, between like materials": "an error in a change of 29%, against a bar of 9% and 24% for predicting no change"}}, "atoms_in_the_cell": {"Ge": 7, "Sb": 34, "Se": 57}, "density_g_per_cm3": 4.975, "youngs_modulus_gpa": 16.842, "mean_coordination": 2.531, "mean_bond_length_angstrom": 2.596, "formation_energy_ev_per_atom": -0.174, "bulk_modulus_gpa": 14.713, "shear_modulus_gpa": 6.432, "failures": [], "structure_from_the_learned_potential": {"cubic_cell_side_angstrom": 14.427, "positions_angstrom": {"Ge": [[11.775, 1.496, 1.392], [4.044, 13.193, 2.804], [6.283, 1.072, 7.737], [14.029, 12.586, 11.239], [7.711, 8.962, 8.515], [9.541, 2.087, 6.046], [2.51, 8.138, 1.427]], "Sb": [[0.422, 8.758, 9.592], [0.27, 11.282, 2.303], [8.679, 3.071, 10.078], [10.511, 5.284, 14.089], [0.473, 5.151, 0.962], [14.071, 1.042, 8.774], [0.232, 10.579, 6.012], [11.478, 12.555, 3.121], [1.476, 11.923, 14.184], [2.603, 13.401, 5.99], [8.925, 8.272, 2.095], [4.402, 10.951, 9.049], [8.033, 11.734, 14.276], [8.675, 4.751, 3.932], [8.366, 0.726, 11.816], [5.434, 1.837, 13.517], [11.183, 5.799, 10.229], [6.534, 7.766, 5.602], [0.889, 5.008, 8.402], [3.546, 3.295, 5.827], [2.236, 2.004, 1.477], [11.0, 14.297, 12.755], [6.834, 10.41, 10.644], [4.4, 6.526, 9.437], [10.209, 10.058, 5.767], [10.548, 11.429, 9.252], [9.084, 8.954, 12.053], [2.942, 8.861, 12.383], [13.26, 2.345, 4.347], [2.113, 1.198, 11.659], [13.569, 7.556, 13.12], [7.722, 13.606, 4.608], [3.885, 2.778, 9.987], [5.358, 6.511, 2.172]], "Se": [[6.369, 13.466, 2.385], [13.758, 0.596, 2.432], [2.606, 6.244, 14.411], [14.344, 13.865, 13.37], [7.954, 2.1, 14.02], [3.893, 9.699, 0.28], [8.091, 12.315, 9.399], [10.666, 12.367, 6.803], [5.785, 13.626, 6.391], [7.927, 1.795, 4.341], [4.666, 2.998, 1.278], [7.228, 6.67, 8.041], [8.713, 0.992, 8.085], [10.045, 14.327, 1.708], [3.327, 7.468, 3.527], [7.554, 9.099, 14.172], [2.166, 1.622, 7.302], [11.673, 3.539, 2.653], [2.004, 5.877, 10.57], [10.127, 11.225, 12.634], [7.184, 10.17, 6.464], [11.251, 7.801, 14.307], [6.474, 8.842, 2.86], [0.007, 13.166, 5.693], [13.783, 7.075, 7.926], [12.934, 5.228, 12.072], [5.193, 7.796, 11.645], [12.777, 9.054, 11.197], [5.325, 3.866, 11.89], [9.714, 4.376, 6.362], [1.412, 13.795, 9.772], [11.547, 0.862, 5.707], [8.282, 5.858, 1.054], [6.023, 5.02, 4.214], [3.361, 11.393, 4.102], [0.912, 3.113, 13.884], [12.651, 9.686, 4.69], [3.138, 0.609, 4.03], [2.966, 11.199, 11.171], [1.486, 4.016, 3.066], [11.82, 2.2, 13.578], [6.114, 12.196, 12.762], [13.782, 10.842, 8.443], [0.25, 8.735, 1.685], [9.32, 11.073, 3.363], [11.235, 3.277, 9.574], [3.433, 13.499, 0.502], [9.082, 5.397, 11.861], [12.398, 11.333, 1.07], [9.08, 7.234, 4.766], [5.849, 3.318, 7.163], [3.665, 8.685, 8.055], [10.125, 8.864, 8.61], [0.087, 2.573, 10.772], [2.834, 5.648, 6.75], [5.271, 0.536, 9.781], [12.113, 14.071, 10.325]]}}, "structure_relaxed_by_dft": {"cubic_cell_side_angstrom": 14.508, "positions_angstrom": {"Ge": [[11.851, 1.414, 1.555], [4.116, 13.247, 2.984], [6.377, 1.076, 7.693], [13.966, 12.656, 11.372], [7.594, 9.306, 8.691], [9.518, 2.232, 6.014], [2.446, 8.08, 1.233]], "Sb": [[0.329, 8.63, 9.683], [0.362, 11.213, 2.242], [8.649, 3.391, 10.046], [10.323, 5.189, 13.974], [0.59, 4.926, 0.988], [14.347, 1.191, 8.77], [0.252, 10.414, 6.165], [11.686, 12.596, 3.369], [1.561, 11.966, 14.195], [2.911, 12.972, 6.378], [8.849, 8.385, 1.904], [4.134, 10.917, 8.667], [8.43, 11.893, 0.013], [8.607, 4.918, 3.892], [8.382, 1.019, 11.776], [5.583, 1.864, 13.67], [11.252, 6.009, 10.145], [6.591, 7.991, 5.63], [0.867, 4.874, 8.521], [3.47, 3.229, 5.857], [2.52, 1.822, 1.642], [10.874, 14.42, 12.789], [6.812, 10.88, 10.882], [4.353, 6.624, 9.213], [10.359, 10.148, 5.95], [10.687, 11.609, 9.475], [8.953, 9.161, 12.023], [2.929, 8.83, 12.233], [13.281, 2.442, 4.449], [2.177, 1.053, 11.743], [13.642, 7.214, 13.209], [7.942, 13.872, 4.496], [3.959, 2.629, 10.015], [5.33, 6.64, 2.212]], "Se": [[6.454, 13.421, 2.411], [13.85, 0.614, 2.649], [2.656, 6.128, 14.426], [14.439, 13.89, 13.499], [8.124, 2.232, 14.083], [3.883, 9.596, 0.097], [8.248, 12.559, 9.535], [10.855, 12.465, 6.971], [5.985, 13.741, 6.28], [7.843, 1.985, 4.352], [4.835, 3.056, 1.33], [7.168, 6.974, 8.135], [8.779, 1.131, 8.058], [10.151, 14.323, 1.93], [3.208, 7.598, 3.414], [7.475, 9.43, 14.251], [2.226, 1.578, 7.464], [11.706, 3.533, 2.68], [2.04, 5.877, 10.582], [10.391, 11.175, 12.814], [7.356, 10.38, 6.499], [11.402, 7.514, 0.023], [6.443, 8.98, 2.852], [0.308, 12.989, 5.968], [13.66, 6.834, 8.142], [12.756, 5.044, 12.036], [5.18, 7.917, 11.388], [12.916, 8.963, 11.451], [5.445, 3.76, 11.873], [9.69, 4.541, 6.265], [1.332, 13.819, 9.833], [11.498, 0.949, 5.734], [8.16, 6.031, 0.895], [5.97, 5.209, 4.326], [3.618, 11.366, 4.37], [0.88, 2.918, 14.036], [12.758, 9.888, 4.623], [3.17, 0.619, 4.074], [2.748, 11.137, 10.921], [1.697, 3.844, 3.138], [11.936, 2.074, 13.81], [6.692, 12.836, 13.01], [13.639, 10.618, 8.5], [0.179, 8.72, 1.452], [9.51, 11.128, 3.625], [11.171, 3.535, 9.305], [3.622, 13.333, 0.605], [8.986, 5.631, 11.691], [12.564, 11.568, 1.166], [9.055, 7.402, 4.745], [5.795, 3.32, 7.211], [3.331, 8.611, 7.781], [10.018, 9.063, 9.009], [0.235, 2.573, 10.911], [2.61, 5.581, 6.676], [5.31, 0.403, 9.689], [12.137, 14.277, 10.519]]}}, "run_times": ["melt and quench on a learned NEP in LAMMPS, and an anneal on PET-MAD-S 1.6, 6 runs (98 to 102 atoms): 696 to 1,176 s each on 4 vCPUs (AMD EPYC, Intel Xeon).", "r²SCAN+rVV10 relaxation in VASP, 6 runs (98 to 102 atoms): 946 to 1,990 s each on 16 vCPUs (AMD EPYC, Intel Xeon).", "r²SCAN response to a field in VASP, 4 runs (98 to 102 atoms): 1,075 to 3,259 s each on 16 vCPUs (AMD EPYC, Intel Xeon).", "r²SCAN+rVV10 force constants in VASP, 4 runs (98 to 102 atoms): 559 to 883 s each on 16 vCPUs (AMD EPYC, Intel Xeon).", "r²SCAN+rVV10 elastic constants in VASP, 6 runs (98 to 102 atoms): 894 to 1,568 s each on 16 vCPUs (AMD EPYC, Intel Xeon).", "HSE06 levels in VASP, 4 runs (98 to 102 atoms): 146 to 250 s each on 16 vCPUs (AMD EPYC, Intel Xeon).", "r²SCAN optical spectrum in VASP, 4 runs (98 to 102 atoms): 421 to 579 s each on 16 vCPUs (AMD EPYC, Intel Xeon)."]}